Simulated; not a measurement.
{"formula": "Sc2Ru12Si7", "space_group": "P-6", "property": "optical response and colour of a metal", "method": {"name": "r²SCAN", "program": "dft", "known_error": "In our tests on 21 metals, its reflectance near 633 nm missed the measured one by 4 percentage points in the median, but by 19 to 28 in copper, TiN and AuAl₂, and in an earlier test by 38 in VN."}, "notes": ["The spectrum is that of independent particles, without local fields or spin–orbit coupling. The free electrons' damping isn't calculated, but taken as 0.1 eV. The transitions between bands are smeared by 0.1 eV, and their lifetimes, which would smooth peaks and dips, are left out.", "A reflectance is a flat surface's at normal incidence, and the colour is that of its mirror reflection in daylight. They and ε are means over polarisations. The film is free-standing and has that mean ε, and the sunlight is AM1.5G. The sphere is far smaller than the wavelength, and a value for a range is a mean over photon energy.", "The lowest plasmon is taken as the first energy at which ε₁ rises through zero with an ε₂ under 2, or under 5 if that zero is sharp. The strongest peak of energy loss can lie far higher. Over 8 eV ε₁ often grazes zero, so the plasmon can be many eV wide, and another zero could have counted. Its energy hasn't been tested against measurement."], "values": {"unscreened_plasma_energy_of_free_electrons_eV": 2.0, "least_unscreened_plasma_energy_over_polarisations_eV": 1.22, "polarisation_of_plasmon_and_onset": "along c", "lowest_plasmon_eV": 21.73, "interband_onset_eV": null, "reflectance_percent": {"450 nm": 55, "550 nm": 57, "633 nm": 56, "650 nm": 56}, "permittivity_at_633_nm": {"ε1": 1.4, "ε2": 24}, "interband_ε2": {"0.5 eV": 112, "0.75 eV": 63, "1 eV": 45, "1.25 eV": 33, "1.5 eV": 26, "2 eV": 24, "3 eV": 17, "5 eV": 9.5}, "colour_CIELAB": {"L*": 80, "a*": -1, "b*": 0, "C*": 1}, "sunlight_absorbed_by_an_opaque_piece_percent": 39, "daylight_through_a_10_nm_film_percent": 19, "width_of_hyperbolic_range_eV": 0.0, "absorption_of_a_small_sphere_in_water_um2_per_um3": {"400 to 700 nm": 13, "700 to 1350 nm": 4.8}, "mean_interband_ε2_from_800_to_2500_nm": 50}, "structure": {"cell": {"a": 9.46, "c": 3.891}, "sites": [["Sc", "1a", 0, 0, 0], ["Sc", "1d", "1/3", "2/3", 0.5], ["Ru", "3j", 0.0965, 0.39, 0], ["Ru", "3j", 0.3879, 0.2107, 0], ["Ru", "3k", 0.0512, 0.7654, 0.5], ["Ru", "3k", 0.5543, 0.1248, 0.5], ["Si", "1e", "2/3", "1/3", 0], ["Si", "3j", 0.0789, 0.6251, 0], ["Si", "3k", 0.2644, 0.0429, 0.5]], "relaxed_in": "r²SCAN", "starting_structure": "a calculated one from the Alexandria database"}, "ground_state": {"method": "r²SCAN", "program": "dft", "energy_above_hull_meV_per_atom": 93, "magnetic_order": "none"}, "notes_on_the_results": {"notes": ["The free electrons' plasma energy is 2.00 eV (1.2 across c and 3.0 along c). The plasmon is given for light polarised along c, where the crystal conducts best. That polarisation's ε₁ first rises through zero at 1.43 eV, but with an ε₂ of 22 that is too damped to count as a plasmon. The lowest zero that is sharp, or has little loss, is the plasmon at 21.73 eV.", "For light polarised along c, the ε₂ of the transitions between bands is already over 1 at 0.3 eV, the lowest energy that is looked at, so no onset is given. A clear window, in which it stays under 1 just above the plasmon, is looked for only where the plasmon lies under 5 eV.", "At 633 nm, depending on the polarisation, it reflects 57% across c and 52% along c, a contrast of 5 points.", "The absorption of a small sphere of it in water has no strong, clear peak between 0.5 and 5 eV, but rises to 51 μm² per μm³ by 5 eV. The sphere's plasmon needs ε₁ near −3.5 and a small ε₂.", "From 7.62 eV to 8 eV, the highest that is looked at, ε₁ is negative for one polarisation and positive for another, and that is the widest of several such stretches. But to count as hyperbolic it has to be larger in size than ε₂ in both, and no such range is 0.05 eV wide. Within that stretch it comes nearest at 7.84 eV, where ε is −0.49 + 5.0i across c and 0.49 + 5.0i along c."]}, "run_times": {"this_property": ["r²SCAN single point with independent-particle optics (21 atoms, 275 k-points, 287 bands, k·p interpolation between the k-points): 78 s on 16 vCPUs (AMD EPYC)."]}}